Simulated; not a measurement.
{"formula": "Ga14AlSn", "space_group": "P4/mmm", "property": "optical response and colour of a metal", "method": {"name": "r²SCAN", "program": "dft", "known_error": "In our tests on 21 metals, its reflectance near 633 nm missed the measured one by 4 percentage points in the median, but by 19 to 28 in copper, TiN and AuAl₂, and in an earlier test by 38 in VN."}, "notes": ["The spectrum is that of independent particles, without local fields or spin–orbit coupling. The free electrons' damping isn't calculated, but taken as 0.1 eV. The transitions between bands are smeared by 0.1 eV, and their lifetimes, which would smooth peaks and dips, are left out.", "A reflectance is a flat surface's at normal incidence, and the colour is that of its mirror reflection in daylight. They and ε are means over polarisations. The film is free-standing and has that mean ε, and the sunlight is AM1.5G. The sphere is far smaller than the wavelength, and a value for a range is a mean over photon energy.", "The lowest plasmon is taken as the first energy at which ε₁ rises through zero with an ε₂ under 2, or under 5 if that zero is sharp. The strongest peak of energy loss can lie far higher. Over 8 eV ε₁ often grazes zero, so the plasmon can be many eV wide, and another zero could have counted. Its energy hasn't been tested against measurement.", "The remaining notes are on the crystal's structure and ground state.", "r²SCAN puts grey tin, the reference for Sn, about 0.1 eV per atom too far below white tin, the metal (against the real difference in Mehl et al., arXiv:2010.07168). So a metal's formation energy can be about 0.1 eV too high for each Sn atom, as our fit to measured intermetallics also finds, with a wide scatter. That changes its energy above the hull only where elemental Sn is a competing phase."], "values": {"unscreened_plasma_energy_of_free_electrons_eV": 10.69, "least_unscreened_plasma_energy_over_polarisations_eV": 10.41, "polarisation_of_plasmon_and_onset": "none, as they are those of the mean ε", "lowest_plasmon_eV": 13.73, "interband_onset_eV": null, "reflectance_percent": {"450 nm": 93, "550 nm": 93, "633 nm": 93, "650 nm": 93}, "permittivity_at_633_nm": {"ε1": -61, "ε2": 19}, "interband_ε2": {"0.5 eV": 138, "0.75 eV": 59, "1 eV": 62, "1.25 eV": 53, "1.5 eV": 52, "2 eV": 17, "3 eV": 4.6, "5 eV": 0.9}, "plasmonic_quality_−ε1/ε2_at_633_nm": 3.2, "colour_CIELAB": {"L*": 97, "a*": 0, "b*": 0, "C*": 0}, "sunlight_absorbed_by_an_opaque_piece_percent": 7, "daylight_through_a_10_nm_film_percent": 8, "width_of_hyperbolic_range_eV": 0.0, "absorption_of_a_small_sphere_in_water_um2_per_um3": {"400 to 700 nm": 1.9, "700 to 1350 nm": 0.67}, "mean_interband_ε2_from_800_to_2500_nm": 63}, "structure": {"cell": {"a": 5.752, "c": 8.899}, "sites": [["Ga", "1a", 0, 0, 0], ["Ga", "1c", 0.5, 0.5, 0], ["Ga", "2e", 0, 0.5, 0.5], ["Ga", "2f", 0, 0.5, 0], ["Ga", "8r", 0.2441, 0.2441, 0.2441], ["Al", "1b", 0, 0, 0.5], ["Sn", "1d", 0.5, 0.5, 0.5]], "relaxed_in": "r²SCAN", "starting_structure": "a calculated one from the Alexandria database"}, "ground_state": {"method": "r²SCAN", "program": "dft", "energy_above_hull_meV_per_atom": 161, "magnetic_order": "none"}, "notes_on_the_results": {"notes": ["The free electrons' plasma energy is 10.69 eV (10.4 across c and 11.3 along c). With the transitions between bands, the lowest plasmon lies at 13.73 eV, where the mean ε₁ rises through zero and ε₂, with the free electrons' part, is 0.04.", "The mean ε₂ of the transitions between bands is already over 1 at 0.3 eV, the lowest energy that is looked at, so no onset is given. A clear window, in which it stays under 1 just above the plasmon, is looked for only where the plasmon lies under 5 eV.", "The absorption of a small sphere of it in water has no strong, clear peak between 0.5 and 5 eV, but rises to 18 μm² per μm³ by 5 eV. The sphere's plasmon needs ε₁ near −3.5 and a small ε₂."]}, "run_times": {"this_property": ["r²SCAN single point with independent-particle optics (16 atoms, 192 k-points, 48-point k-mesh for the optics, 190 bands, k·p interpolation between the k-points): 5.1 min on 4 vCPUs (Intel Xeon)."]}}